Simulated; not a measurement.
{"formula": "BaSr7Ca5", "space_group": "Imm2", "property": "magnetic ground state among collinear orders", "method": {"name": "r²SCAN", "program": "dft", "known_error": "On metals with no moment on V to Ni or in an f shell in our tests, it told rightly whether a magnet has a net moment or is an antiferromagnet in 4 of 7, gave moments to 7 of 18 that have no magnetic order, and made weak magnets' moments several times too large. Its competing phases and elements may have used any of our builds. Put on one zero, their energies agreed within 0.13 meV per atom in nine of ten, but about one magnetic run in fifty ended in another state."}, "notes": ["The moments are spins alone, and a site's is that within a sphere whose radius is about 0.4 of its atom's shortest bond.", "A label such as Sr1 counts that element's sites, in the structure's order.", "The polarisation is averaged over about 0.1 eV."], "caution": "Some of these results are doubtful; see the notes after them.", "structure": {"cell": {"a": 7.63, "b": 13.557, "c": 13.754}, "sites": [["Ba", "2a", 0, 0, 0], ["Sr", "2a", 0, 0, 0.3479], ["Sr", "2a", 0, 0, 0.6408], ["Sr", "2b", 0, 0.5, 0.2696], ["Sr", "4d", 0, 0.2983, 0.4954], ["Sr", "4d", 0, 0.3489, 0.9929], ["Ca", "2b", 0, 0.5, 0.7211], ["Ca", "8e", 0.2497, 0.2543, 0.7435]], "relaxed_in": "r²SCAN", "starting_structure": "a calculated one from the Alexandria database"}, "values": {"magnetic_order": "ferromagnetic", "kind_of_order_is_decided_in_this_method": false, "net_moment_μB_per_formula_unit": 0.88, "magnetisation_T": 0.014, "site_moments_μB": {"Sr1": 0.1}, "spin_polarisation_at_fermi_level_percent": 12, "list_of_orders": [{"order": "parallel spins", "energy_meV_per_magnetic_atom": 0}, {"order": "no moments", "energy_meV_per_magnetic_atom": 287}]}, "ground_state": {"method": "r²SCAN", "program": "dft", "energy_above_hull_meV_per_atom": 49}, "notes_on_the_results": {"notes": ["By their coarse meshes of k-points, the list's energies can be several meV off.", "The magnetic order is undecided, since no order with opposed spins was tried. The values are for parallel spins. DFT often gives a metal weak moments that the real one lacks, so this one's may not be real.", "This is the lowest state found from two collinear starts. The list's distances and energies, per magnetic atom, are from rougher runs with fewer k-points, on the structure relaxed from parallel spins. With the two compared states relaxed and with the full k-points, the best other state lies 298 meV per magnetic atom higher. Most of the moment lies outside the spheres of the atoms that count as magnetic, so these energies aren't couplings between those atoms' spins. The atoms that count as magnetic here are 1/7 of the Sr."]}}